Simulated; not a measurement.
{"formula": "LaNiP", "space_group": "P6_3/mmc", "property": "plasma frequency and Fermi velocity", "method": {"name": "r²SCAN", "program": "The DFT code and BoltzTraP2 26.3.1", "known_error": "In our tests on 28 metals, its plasma frequencies missed the measured ones by 13% in the median and were mostly too high, most of all in the magnets Fe and FeSn, at 1.7 and 2.6 times the measured."}, "notes": ["BoltzTraP2 interpolated the bands from 150 irreducible k-points. The sums over the Fermi surface are at 300 K, without spin–orbit coupling. The plasma frequency is Drude's, unscreened. All electrons are taken to have one mean free path λ, which isn't calculated. Correlations that make electrons heavier are left out.", "The remaining notes are on the crystal's structure and ground state.", "A crystal with this formula and space group has been made, but this one began from another, predicted structure, and needn't have the same arrangement of atoms."], "values": {"plasma_frequency_eV": 2.89, "rms_fermi_velocity_1e5_m_per_s": 4.02, "resistivity_times_mean_free_path_1e-16_ohm_m2": 24.2, "lowest_plasma_frequency_eV": 2.2, "highest_plasma_frequency_eV": 3.17, "resistivity_times_mean_free_path_along_best_axis_1e-16_ohm_m2": 20.0, "resistivity_times_mean_free_path_along_worst_axis_1e-16_ohm_m2": 41.8}, "structure": {"cell": {"a": 4.008, "c": 8.256}, "sites": [["La", "2a", 0, 0, 0], ["Ni", "2c", "1/3", "2/3", 0.25], ["P", "2d", "1/3", "2/3", 0.75]], "relaxed_in": "r²SCAN", "starting_structure": "a calculated one from the Open Quantum Materials Database"}, "ground_state": {"method": "r²SCAN", "program": "dft", "energy_above_hull_meV_per_atom": 0, "magnetic_order": "none"}, "notes_on_the_results": {"notes": ["The plasma frequency is 3.17 eV in the ab plane and 2.20 along c, with a root mean square of 2.89. On their own k-mesh, these sums have 0.38 states per eV and atom at the Fermi level.", "The resistivity times λ is 20.0 × 10⁻¹⁶ Ω m² in the ab plane and 41.8 along c, with a harmonic mean of 24.2."]}, "run_times": {"this_property": ["r²SCAN single point with band energies, 2 runs (6 atoms, 500 k-points): 12 s (bands at 76 k-points) and 13 s (bands at 150 k-points) on 4 vCPUs (AMD EPYC).", "r²SCAN single point with band energies (6 atoms, 500 k-points, bands at 320 k-points): 8 s on 16 vCPUs (AMD EPYC).", "BoltzTraP2, band interpolation and Boltzmann transport, 2 runs (6 atoms, 6 bands): 3 s (150 irreducible k-points) and 4 s (76 irreducible k-points) on 4 vCPUs (AMD EPYC).", "Together these used 4.3 vCPU-minutes."]}}